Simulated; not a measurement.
{"formula": "Ba2ZrO4", "space_group": "Pbam", "property": "electric field gradients and quadrupole couplings", "method": {"name": "r²SCAN", "program": "dft", "known_error": "In our tests on 74 crystals, 83 quadrupole couplings of various elements lay typically 10% from the measured ones, and within 25% four times in five, though small ones can be far off."}, "notes": ["The gradients are for atoms at rest. Vzz is the tensor's principal value of largest size. A coupling is the size of eQVzz/h, for the isotope's tabulated quadrupole moment Q (Stone, IAEA, INDC(NDS)-0833, 2021). A site's number counts its element's sites in the structure's order.", "The remaining notes are on the crystal's structure and ground state.", "The gap in r²SCAN is typically 20 to 30% too narrow, by our tests."], "caution": "Some of these results are doubtful; see the notes after them.", "values": {"sites": {"Ba": {"Vzz_1e21_V_per_m2": -19.8, "asymmetry": 0.25, "isotope": "137Ba", "quadrupole_coupling_size_MHz": 113, "highest_NQR_line_MHz": 57.0}, "Zr": {"Vzz_1e21_V_per_m2": 14.2, "asymmetry": 0.95, "isotope": "91Zr", "quadrupole_coupling_size_MHz": 60.3, "highest_NQR_line_MHz": 16.1}, "O1": {"Vzz_1e21_V_per_m2": 2.04, "asymmetry": 0.36, "Vzz_axis": "along c", "isotope": "17O", "quadrupole_coupling_size_MHz": 1.26, "highest_NQR_line_MHz": 0.37}, "O2": {"Vzz_1e21_V_per_m2": 1.53, "asymmetry": 0.21, "Vzz_axis": "at 85° to its shortest bond (to Zr)", "isotope": "17O", "quadrupole_coupling_size_MHz": 0.95, "highest_NQR_line_MHz": 0.282}}}, "structure": {"cell": {"a": 6.436, "b": 10.703, "c": 3.453}, "sites": [["Ba", "4g", 0.0628, 0.3228, 0], ["Zr", "2b", 0, 0, 0.5], ["O", "4g", 0.1985, 0.0474, 0], ["O", "4h", 0.1279, 0.8227, 0.5]], "relaxed_in": "r²SCAN", "starting_structure": "a guess, made by putting other elements into a known structure and scaling its cell"}, "ground_state": {"method": "r²SCAN", "program": "dft", "energy_above_hull_meV_per_atom": 120, "magnetic_order": "none"}, "notes_on_the_results": {"notes": ["By Löwdin's projections, O1's p orbital along the axis of Vzz holds 1.65 electrons, and the two across it 1.68 each on average; O2's p orbital along the axis of Vzz holds 1.64 electrons, and the two across it 1.67 each on average. These counts move charge from anions to cations, so they compare only between sites with like neighbours, and to about 0.03 electron. In our tests an imbalance of under 0.2 electron followed the gradient poorly.", "Where the asymmetry is near 1, Vzz's sign and axis say little.", "The remaining notes are on the crystal's structure and ground state.", "The crystal lies 120 meV per atom above another structure of this formula, a measured one (COD 1534861) in space group I4/mmm."]}, "run_times": {"this_property": ["r²SCAN single point with electric field gradients (14 atoms, 162 k-points): 13 s on 4 vCPUs (AMD EPYC).", "r²SCAN single point (14 atoms, 162 k-points): 18 s on 4 vCPUs (AMD EPYC).", "Together these used 2.1 vCPU-minutes."]}}